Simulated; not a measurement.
{"material": "amorphous SiO₂/largely crystalline HfO₂ with an oxide layer of 75% Sc and 25% Ti", "family": "dipole layers between amorphous silica and largely crystalline hafnia", "design": {"dopant": "Ti", "codopant": "Sc", "share": 75}, "added_cations_1e14_per_cm2": {"Sc": 5.44, "Ti": 1.81}, "method": "Learned potentials made this structure. NEP89 quenched the two films, and PET-MAD relaxed them, and then, with every mass set to 25 u, melted the middle of the stack at 5000 K, held it at 3200 K for 4.5 ps, cooled it to 1400 K in 9 ps and then to 100 K, and relaxed it. r²SCAN at 500 eV (PAW, Γ point, dipole correction) then relaxed it for up to 12 steps, towards 0.12 eV/Å. Atoms tagged 0 stayed where the potentials put them, and those tagged 2 moved as one body. The undoped stacks' and crystalline oxides' values were calculated beforehand in the DFT code, with the same PAW files. A threshold shift is the vacuum step of a blank, which is the same stack with a layer of HfO₂, less this stack's.", "check_against_measurements": "This method missed its check: for six elements, differences between mean shifts were 0.32 V off, where 0.25 was allowed and predicting no change gives 0.44. That supports a large change's direction, and not its size. The other quantities are unchecked. Measured with Sc alone, in other stacks: −0.05 V for a whole film of its oxide, with fixed charge taken out (Adachi et al., ECS Transactions 11(4), 157, 2007). Measured with Ti alone, in other stacks: about +0.25 V for 1 nm of its oxide (Maeng et al., Applied Physics Letters 96, 082905, 2010).", "limits": "There is no silicon channel, gate metal or fixed charge, and the layer was put at the interface by hand. The potentials have no explicit long-range electrostatics. PET-MAD's energies favour large dipoles more than r²SCAN's do, so it probably exaggerates differences between layers. The slab's free faces can set its gap. The melt's height is fixed by an assumed volume for each oxide, which the added thickness mostly repeats.", "note": "This is one small glass. Its step scatters from glass to glass by 0.6 to 1.2 V, depending on the layer, so only the mean of many is a prediction. A state's shares are as the DFT code divides it among the atoms, and another division would give other shares.", "zero_of_the_shifts": "The blank only adds HfO₂ to HfO₂, which should shift nothing, yet its vacuum step lies 0.26 ± 0.05 V from that of the stack with no layer, for an unknown cause. So the zero of these shifts is unsure by about that much, and those from the blank were mostly more negative than the measured ones. This layer's mean shift is negative from the blank and positive from the stack with no layer, so the calculation doesn't show which way it moves a threshold.", "threshold_shift_of_all_cells_V": {"mean": -0.134, "standard_error": 0.06, "cells": 128, "mean_from_the_stack_with_no_layer": 0.131}, "r2SCAN": {"vacuum_step_hafnia_less_silica_eV": -2.289, "slab_gap_eV": 3.572, "highest_filled_state_shares": {"O": 0.95, "Si": 0.02, "Hf": 0.0, "Sc": 0.02, "Ti": 0.01}, "lowest_empty_state_shares": {"O": 0.26, "Si": 0.0, "Hf": 0.08, "Sc": 0.02, "Ti": 0.64}, "threshold_shift_V": 0.649, "largest_force_left_eV_per_angstrom": 0.097, "dopants": {"Sc": {"effective_coordination_number": 5.21, "oxygen_bond_angstrom": 2.096, "share_of_its_oxygens_on_Si": 0.25, "share_of_its_oxygens_on_Hf": 0.83}, "Ti": {"effective_coordination_number": 4.2, "oxygen_bond_angstrom": 1.847, "share_of_its_oxygens_on_Si": 0.33, "share_of_its_oxygens_on_Hf": 0.67}}, "Si_O_Si_bridges": 40, "oxygens_on_one_Si": 17, "O_O_bonds": 0}, "HSE06_on_that_structure": {"vacuum_step_hafnia_less_silica_eV": -2.437, "slab_gap_eV": 4.822}, "structure_from_the_learned_potentials": {"cell_angstrom": [10.5, 10.5, 29.0], "elements": "O O Si O Si O Si O O O O Si O Si O O Si O O O O O O Si O O O O Si O O O Si Si Si O O Si O O Si O Si O O Si Si O O Si O Si Si O Si Si O O O O O O O O O O O Si O O Si Si O O Hf Hf O O O Hf Hf O O O O Hf Hf O Hf O Hf Hf O O O O O O O Hf Hf O O O O O O O O O Hf Hf O O O Hf Hf O O Hf O Hf O O O O Hf O Hf Hf O Hf Hf O O O O O Hf O Hf O O O O O O Sc O O Sc Sc Ti O O O O Ti O O Sc Sc Sc O O", "tags": "000011001110110101010000001100001000010110110011101011110100011001001010111221221112122122212111212211112111122112121222212221112221122212121221111111111111111111111", "positions_angstrom": [[2.664, 7.051, 7.564], [5.564, 3.476, 8.035], [6.219, 0.589, 7.065], [2.446, 10.055, 8.975], [4.276, 2.734, 12.02], [6.089, 0.922, 10.57], [6.163, 3.412, 6.535], [1.375, 8.033, 5.531], [7.743, 8.832, 14.768], [6.78, 6.98, 10.187], [9.448, 6.844, 9.74], [8.824, 4.387, 7.353], [5.426, 6.737, 12.35], [5.394, 0.093, 11.782], [7.292, 1.156, 8.177], [9.737, 8.44, 11.746], [5.41, 6.345, 6.041], [4.154, 7.069, 9.926], [6.736, 7.254, 5.732], [0.181, 10.286, 10.119], [0.376, 8.959, 7.782], [8.032, 5.595, 8.033], [9.531, 3.603, 8.593], [0.558, 3.048, 8.615], [3.46, 4.846, 8.614], [6.916, 9.828, 6.331], [5.642, 2.997, 12.912], [8.444, 2.002, 10.391], [0.179, 8.973, 6.184], [4.008, 6.889, 5.347], [3.392, 2.081, 8.635], [5.607, 4.732, 5.717], [8.095, 8.097, 16.193], [7.649, 8.38, 6.523], [3.836, 6.4, 8.491], [9.908, 4.815, 6.212], [5.872, 1.86, 6.068], [9.49, 9.925, 11.156], [5.21, 6.528, 7.64], [1.26, 7.932, 10.078], [0.891, 10.363, 18.46], [7.77, 8.082, 8.133], [5.397, 7.471, 10.921], [0.364, 6.118, 11.924], [9.162, 8.438, 5.885], [3.307, 0.58, 8.013], [7.975, 6.828, 9.108], [9.47, 0.442, 12.386], [8.878, 0.573, 15.36], [0.934, 4.253, 6.107], [8.7, 3.058, 15.113], [4.21, 3.451, 8.899], [7.486, 0.877, 9.781], [6.279, 0.037, 13.189], [1.067, 9.289, 9.207], [6.324, 9.712, 14.603], [0.987, 2.714, 5.485], [4.408, 3.39, 10.538], [1.383, 4.032, 7.636], [1.86, 5.415, 5.473], [4.829, 0.07, 7.761], [0.832, 3.098, 10.176], [8.142, 9.958, 10.239], [2.594, 0.757, 6.558], [7.766, 3.491, 6.553], [6.251, 3.141, 16.138], [0.278, 0.039, 5.678], [2.464, 6.873, 5.944], [5.196, 9.079, 11.23], [0.528, 1.597, 7.867], [0.013, 7.265, 10.893], [1.073, 1.298, 6.337], [6.798, 7.076, 16.296], [8.58, 4.684, 11.169], [8.733, 5.113, 19.441], [2.487, 8.666, 23.232], [1.016, 8.669, 21.839], [4.095, 1.076, 12.013], [8.987, 8.677, 21.631], [2.489, 1.664, 23.232], [8.933, 8.689, 19.473], [7.678, 10.388, 19.638], [7.703, 7.003, 19.454], [1.341, 10.418, 23.653], [3.903, 1.882, 15.408], [2.488, 5.162, 23.23], [10.404, 3.416, 22.116], [5.196, 1.584, 18.166], [7.741, 5.168, 23.216], [3.786, 6.915, 23.602], [5.151, 6.917, 22.126], [3.713, 1.556, 19.528], [3.785, 10.416, 23.607], [4.626, 3.44, 19.932], [10.149, 3.302, 12.746], [2.586, 7.279, 18.796], [8.988, 1.667, 21.634], [4.685, 5.364, 14.897], [1.02, 5.165, 21.833], [5.149, 10.416, 22.129], [3.6, 5.348, 19.519], [4.854, 6.949, 20.025], [4.931, 10.404, 19.99], [7.937, 9.057, 17.537], [3.733, 8.67, 21.646], [9.425, 7.213, 16.369], [10.17, 6.84, 19.918], [0.046, 1.355, 18.172], [0.157, 8.842, 18.316], [6.263, 8.668, 21.833], [5.152, 3.416, 22.126], [9.752, 1.586, 13.917], [10.218, 10.433, 20.034], [6.265, 1.665, 21.84], [7.555, 3.357, 19.725], [10.406, 6.917, 22.115], [3.735, 8.699, 19.518], [9.038, 6.92, 23.584], [6.595, 10.415, 23.651], [7.74, 8.668, 23.218], [8.991, 5.169, 21.631], [6.149, 3.467, 18.214], [1.341, 3.417, 23.653], [9.036, 10.42, 23.594], [3.737, 1.664, 21.646], [2.532, 2.301, 18.175], [2.188, 1.576, 16.155], [5.172, 8.706, 18.078], [7.743, 1.666, 23.222], [10.403, 10.42, 22.119], [3.785, 3.412, 23.602], [6.313, 10.369, 18.126], [8.949, 1.642, 19.529], [6.265, 5.168, 21.832], [6.596, 3.42, 23.647], [1.343, 6.914, 23.647], [2.321, 10.328, 19.448], [9.036, 3.418, 23.587], [4.877, 3.425, 14.661], [3.737, 5.163, 21.646], [5.928, 6.708, 14.263], [1.019, 1.668, 21.837], [6.597, 6.919, 23.646], [7.769, 1.72, 17.794], [1.444, 3.481, 16.138], [10.12, 3.384, 19.929], [7.773, 5.797, 14.195], [1.332, 3.813, 14.084], [10.451, 5.16, 14.613], [1.13, 1.673, 14.394], [6.168, 6.754, 18.156], [8.895, 5.23, 15.879], [9.56, 3.298, 10.896], [9.997, 5.048, 17.804], [6.318, 0.235, 15.919], [1.816, 4.953, 18.904], [7.463, 5.005, 17.806], [7.686, 1.77, 15.976], [1.734, 10.356, 17.026], [3.178, 3.427, 13.075], [9.318, 5.36, 12.925], [0.712, 6.767, 18.203], [0.829, 3.46, 18.115], [5.199, 8.577, 14.59], [4.892, 5.129, 18.027]]}, "structure_after_r2SCAN": {"cell_angstrom": [10.5, 10.5, 29.0], "elements": "O O Si O Si O Si O O O O Si O Si O O Si O O O O O O Si O O O O Si O O O Si Si Si O O Si O O Si O Si O O Si Si O O Si O Si Si O Si Si O O O O O O O O O O O Si O O Si Si O O Hf Hf O O O Hf Hf O O O O Hf Hf O Hf O Hf Hf O O O O O O O Hf Hf O O O O O O O O O Hf Hf O O O Hf Hf O O Hf O Hf O O O O Hf O Hf Hf O Hf Hf O O O O O Hf O Hf O O O O O O Sc O O Sc Sc Ti O O O O Ti O O Sc Sc Sc O O", "tags": "000011001110110101010000001100001000010110110011101011110100011001001010111221221112122122212111212211112111122112121222212221112221122212121221111111111111111111111", "positions_angstrom": [[2.664, 7.051, 7.564], [5.564, 3.476, 8.035], [6.219, 0.589, 7.065], [2.446, 10.055, 8.975], [4.171, 2.693, 11.972], [6.049, 0.923, 10.539], [6.163, 3.412, 6.535], [1.375, 8.033, 5.531], [7.599, 8.772, 14.682], [6.79, 6.996, 10.181], [9.476, 6.829, 9.678], [8.824, 4.387, 7.353], [5.36, 6.694, 12.279], [5.322, 0.083, 11.719], [7.292, 1.156, 8.177], [9.689, 8.361, 11.705], [5.41, 6.345, 6.041], [4.134, 7.078, 9.912], [6.736, 7.254, 5.732], [0.157, 10.243, 10.125], [0.376, 8.959, 7.782], [8.032, 5.595, 8.033], [9.531, 3.603, 8.593], [0.558, 3.048, 8.615], [3.46, 4.846, 8.614], [6.916, 9.828, 6.331], [5.505, 2.952, 12.922], [8.394, 2.001, 10.408], [0.179, 8.973, 6.184], [4.008, 6.889, 5.347], [3.392, 2.081, 8.635], [5.607, 4.732, 5.717], [7.938, 8.021, 16.096], [7.649, 8.38, 6.523], [3.836, 6.4, 8.491], [9.908, 4.815, 6.212], [5.872, 1.86, 6.068], [9.444, 9.851, 11.12], [5.21, 6.528, 7.64], [1.273, 7.915, 10.079], [0.685, 10.275, 18.292], [7.77, 8.082, 8.133], [5.386, 7.469, 10.878], [0.324, 6.04, 11.869], [9.162, 8.438, 5.885], [3.307, 0.58, 8.013], [7.98, 6.826, 9.096], [9.359, 0.342, 12.364], [8.678, 0.559, 15.225], [0.934, 4.253, 6.107], [8.484, 3.043, 15.033], [4.21, 3.451, 8.899], [7.458, 0.865, 9.772], [6.178, 0.03, 13.142], [1.072, 9.276, 9.205], [6.181, 9.65, 14.514], [0.987, 2.714, 5.485], [4.39, 3.396, 10.534], [1.383, 4.032, 7.636], [1.86, 5.415, 5.473], [4.829, 0.07, 7.761], [0.801, 3.097, 10.18], [8.102, 9.937, 10.207], [2.594, 0.757, 6.558], [7.766, 3.491, 6.553], [6.025, 3.082, 16.045], [0.278, 0.039, 5.678], [2.464, 6.873, 5.944], [5.174, 9.066, 11.188], [0.528, 1.597, 7.867], [0.021, 7.219, 10.853], [1.073, 1.298, 6.337], [6.635, 7.01, 16.193], [8.467, 4.734, 11.062], [8.525, 5.019, 19.297], [2.243, 8.568, 23.079], [0.773, 8.571, 21.685], [4.003, 1.04, 11.922], [8.744, 8.58, 21.478], [2.245, 1.566, 23.078], [8.732, 8.601, 19.318], [7.469, 10.308, 19.514], [7.495, 6.918, 19.316], [1.098, 10.32, 23.5], [3.697, 1.783, 15.305], [2.244, 5.064, 23.076], [10.161, 3.318, 21.963], [4.986, 1.488, 18.043], [7.498, 5.07, 23.063], [3.542, 6.817, 23.449], [4.907, 6.819, 21.973], [3.495, 1.46, 19.373], [3.541, 10.318, 23.454], [4.398, 3.348, 19.794], [9.968, 3.329, 12.666], [2.383, 7.176, 18.618], [8.744, 1.569, 21.481], [4.471, 5.33, 14.828], [0.776, 5.067, 21.68], [4.905, 10.319, 21.976], [3.371, 5.264, 19.359], [4.631, 6.856, 19.875], [4.705, 10.3, 19.85], [7.754, 8.99, 17.425], [3.49, 8.573, 21.493], [9.251, 7.127, 16.316], [9.957, 6.741, 19.761], [-0.171, 1.258, 18.017], [-0.04, 8.756, 18.182], [6.02, 8.57, 21.68], [4.908, 3.318, 21.973], [9.546, 1.604, 13.786], [10.007, 10.346, 19.887], [6.022, 1.567, 21.686], [7.343, 3.265, 19.608], [10.163, 6.819, 21.962], [3.514, 8.602, 19.351], [8.795, 6.822, 23.431], [6.352, 10.317, 23.498], [7.497, 8.57, 23.065], [8.748, 5.071, 21.478], [5.934, 3.374, 18.099], [1.097, 3.319, 23.5], [8.793, 10.322, 23.441], [3.494, 1.566, 21.492], [2.312, 2.2, 18.031], [1.968, 1.491, 15.997], [4.968, 8.615, 17.933], [7.499, 1.568, 23.069], [10.159, 10.322, 21.966], [3.542, 3.314, 23.449], [6.106, 10.277, 17.997], [8.736, 1.55, 19.378], [6.022, 5.07, 21.679], [6.352, 3.322, 23.494], [1.1, 6.816, 23.494], [2.107, 10.232, 19.279], [8.792, 3.32, 23.434], [4.635, 3.381, 14.608], [3.494, 5.065, 21.492], [5.747, 6.642, 14.193], [0.776, 1.57, 21.684], [6.354, 6.821, 23.492], [7.557, 1.654, 17.668], [1.296, 3.44, 15.999], [9.913, 3.291, 19.784], [7.605, 5.76, 14.102], [1.153, 3.818, 13.963], [10.257, 5.13, 14.533], [0.911, 1.666, 14.257], [5.954, 6.659, 18.03], [8.684, 5.127, 15.764], [9.479, 3.357, 10.79], [9.776, 4.935, 17.655], [6.132, 0.153, 15.836], [1.585, 4.874, 18.76], [7.238, 4.921, 17.695], [7.476, 1.719, 15.849], [1.514, 10.264, 16.854], [3.033, 3.373, 12.991], [9.164, 5.397, 12.822], [0.494, 6.672, 18.02], [0.624, 3.375, 17.958], [5.047, 8.528, 14.49], [4.669, 5.03, 17.886]]}, "run_times": ["melt and quench of 2 cells with the learned potential PET-MAD, 64 runs (165 atoms): 2,443 to 5,454 s each on 4 vCPUs (AMD EPYC, Intel Xeon).", "r²SCAN relaxation, 128 runs (165 atoms): 82 to 1,142 s each on 16 vCPUs (AMD EPYC, Intel Xeon).", "HSE06 single point, 4 runs (165 atoms): 401 to 666 s each on 16 vCPUs (AMD EPYC)."]}